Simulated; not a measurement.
{"material": "amorphous Sb₃₃Te₄₂Se₂₅", "family": "infrared chalcogenide glasses", "design": {"base": "Te", "second": "Sb", "second_percent": 33, "third": "Se", "third_percent": 25, "fourth": null, "fourth_percent": 0}, "nominal_atomic_percent": {"Sb": 33.0, "Se": 25.0, "Te": 42.0}, "method": "One cell of this glass, which learned potentials quenched from the melt and DFT then relaxed. One cell's values scatter about the glass's. The melts were cooled under a load, which was chosen to bring six trial glasses near their measured densities. So fast a quench leaves more disorder than a real glass has, and the composition may really crystallise or unmix. VASP then calculated the cells in r²SCAN+rVV10 at one k-point, without spin. A cell counts as relaxed if no force is over 0.15 eV/Å. A learned potential proposes how the ions follow a strain or a field, and directions in which it slides are pinned. That can leave one cell's modulus a fifth too high. The moduli are Voigt's averages, an upper bound. Neighbours are counted within 0.4 Å of the sum of their covalent radii but not across four-membered rings, and their means are over the atoms. The mean bond length averages each kind of bond's median. The formation energy is from the elements' crystals and molecules, whose runs had their own cutoff and k-meshes, with no correction. The electrons' responses are plain r²SCAN's. The spectrum is of independent electrons on a finer mesh, with the empty bands raised by HSE06's shift. Tauc's line is fitted where α is 100,000 to 400,000 per cm. The index is at 1550 nm, from that spectrum alone. The index leaves out the defects' absorption, below the Tauc gap or under 0.25 eV in r²SCAN. A nearly gapless cell's index can be a fifth from the others'.", "check_against_measurements": {"summary": "Against measurements on chalcogenide films and glasses, this method's mean error, and its root-mean-square error in a change, were: density 3% low and 4% (32 cases, and 1 with no value); Young's modulus 14% low and 20% (32 cases); index 7% high and 11% (18 cases); dielectric constant κ 4% high and 24% (8 cases, and 2 with no value); Tauc gap 22% low and 29% (27 cases). Over amorphous materials of all sorts, they were 1% high and 2% for 50 bond lengths, and 1% high and 13% for 53 coordination numbers. Between like materials the Tauc gap did no better than predicting no change. There were too few cases to judge dielectric constant κ. No formation energy or thermal conductivity was compared.", "properties": {"density": {"bar": "met", "least_change_taken_as_resolved": "10%"}, "Young's modulus": {"bar": "missed, with an error in a change of 20%, against a bar of 13% and 44% for predicting no change", "least_change_taken_as_resolved": "22%"}, "refractive index": {"bar": "missed, with an error in a change of 11%, against a bar of 3.5% and 22% for predicting no change", "least_change_taken_as_resolved": "13%"}, "mean bond length": {"bar": "missed, with an error in a change of 2.7% among films, against a bar of 2% and 22% for predicting no change", "least_change_taken_as_resolved": "4%"}, "mean coordination number": {"bar": "missed, with an error in a change of 13% (15% among films), against a bar of 10% and 69% for predicting no change", "least_change_taken_as_resolved": "17%"}}, "failed": {"Tauc gap, between like materials": "an error in a change of 29%, against a bar of 9% and 24% for predicting no change"}}, "atoms_in_the_cell": {"Sb": 32, "Se": 24, "Te": 41}, "density_g_per_cm3": 5.653, "youngs_modulus_gpa": 25.02, "mean_coordination": 2.619, "mean_bond_length_angstrom": 2.803, "formation_energy_ev_per_atom": -0.062, "bulk_modulus_gpa": 19.318, "shear_modulus_gpa": 9.742, "failures": [], "structure_from_the_learned_potential": {"cubic_cell_side_angstrom": 14.62, "positions_angstrom": {"Sb": [[7.471, 9.426, 9.329], [1.579, 4.023, 3.891], [4.468, 12.199, 10.305], [5.771, 1.519, 3.998], [12.559, 14.209, 8.106], [4.431, 5.646, 1.828], [12.502, 10.955, 10.934], [0.687, 7.932, 3.882], [4.264, 1.726, 8.777], [9.126, 5.839, 9.17], [9.454, 14.568, 3.492], [8.824, 2.966, 6.266], [0.766, 9.654, 8.057], [8.895, 3.68, 2.374], [1.061, 5.586, 7.479], [13.209, 10.565, 0.017], [1.886, 2.574, 0.065], [3.079, 14.044, 6.361], [12.081, 5.868, 0.886], [4.33, 7.43, 10.845], [8.216, 7.137, 3.252], [9.203, 4.404, 12.752], [1.55, 14.248, 12.07], [0.073, 0.337, 2.993], [11.389, 14.496, 12.294], [10.989, 10.476, 7.384], [14.596, 11.854, 4.879], [8.545, 10.839, 4.795], [2.547, 8.529, 14.453], [12.568, 3.127, 6.477], [12.538, 6.852, 11.501], [6.581, 9.233, 14.442]], "Se": [[10.631, 2.228, 4.07], [8.538, 11.436, 7.598], [11.03, 1.727, 8.052], [13.856, 3.892, 8.68], [3.554, 2.773, 2.097], [10.604, 5.872, 3.123], [7.356, 5.821, 1.145], [9.976, 13.13, 13.978], [14.267, 5.537, 5.162], [4.11, 0.406, 11.608], [2.144, 11.782, 12.071], [7.227, 4.162, 4.557], [1.59, 14.566, 0.08], [2.191, 11.371, 6.425], [12.397, 14.28, 2.016], [10.357, 9.058, 5.309], [13.797, 9.53, 5.891], [13.479, 12.877, 12.526], [4.231, 9.455, 12.765], [10.737, 4.352, 10.641], [14.29, 11.759, 9.058], [1.634, 5.977, 2.058], [2.129, 0.088, 8.784], [3.912, 2.113, 6.162]], "Te": [[8.786, 9.554, 1.952], [10.47, 7.193, 13.64], [10.864, 3.146, 0.044], [6.123, 9.442, 5.246], [14.459, 5.284, 12.923], [11.545, 12.947, 5.83], [10.508, 13.107, 9.968], [7.043, 3.408, 8.799], [0.015, 0.919, 5.793], [10.334, 8.5, 9.752], [8.375, 1.506, 12.377], [1.684, 11.208, 0.457], [7.156, 7.548, 7.038], [6.279, 12.05, 14.482], [13.603, 7.223, 8.526], [7.585, 0.072, 5.676], [5.828, 3.756, 12.986], [12.9, 8.544, 1.988], [14.119, 2.892, 1.982], [2.967, 4.099, 9.787], [4.377, 9.634, 8.95], [7.945, 0.892, 9.738], [2.925, 7.839, 5.792], [7.568, 1.03, 1.593], [4.827, 5.764, 8.415], [3.684, 5.444, 13.592], [4.627, 1.427, 13.919], [10.523, 5.366, 6.697], [0.137, 1.812, 10.231], [4.057, 5.464, 4.996], [4.616, 8.617, 1.881], [2.006, 10.619, 3.218], [6.102, 12.015, 2.821], [4.105, 13.827, 3.229], [14.409, 8.926, 12.21], [5.467, 13.211, 7.721], [7.019, 11.819, 11.49], [7.058, 7.25, 11.478], [12.279, 11.735, 2.54], [13.371, 2.743, 12.501], [10.41, 10.655, 13.416]]}}, "structure_relaxed_by_dft": {"cubic_cell_side_angstrom": 14.794, "positions_angstrom": {"Sb": [[7.711, 9.491, 9.263], [1.798, 4.122, 3.962], [4.468, 11.954, 10.348], [5.791, 1.456, 4.212], [12.69, 14.496, 8.118], [4.482, 5.762, 1.597], [12.537, 11.227, 10.97], [0.725, 7.986, 3.829], [4.35, 1.379, 9.202], [9.083, 5.973, 9.33], [9.572, 14.762, 3.598], [9.02, 2.969, 6.342], [0.822, 9.877, 8.183], [8.98, 3.708, 2.466], [1.063, 5.902, 7.501], [13.372, 10.961, 0.04], [1.714, 2.595, 0.266], [3.118, 14.123, 6.682], [12.215, 5.894, 0.859], [4.523, 7.293, 10.829], [8.361, 7.18, 3.169], [9.224, 4.427, 12.968], [1.595, 14.553, 12.402], [0.13, 0.37, 3.422], [11.288, 0.013, 12.491], [11.087, 10.72, 7.389], [0.413, 11.861, 4.834], [8.812, 10.834, 4.387], [2.567, 8.753, 14.538], [12.748, 3.334, 6.677], [12.577, 6.974, 11.625], [6.496, 9.874, 13.84]], "Se": [[10.762, 2.241, 4.245], [8.626, 11.508, 7.742], [11.223, 1.862, 8.225], [13.884, 4.296, 8.902], [3.511, 2.793, 2.153], [10.773, 5.964, 3.109], [7.493, 5.758, 1.141], [10.122, 13.367, 14.328], [14.513, 5.57, 5.283], [4.249, 14.794, 12.149], [1.7, 12.004, 12.37], [7.396, 4.17, 4.614], [1.374, 14.794, 0.23], [2.446, 11.431, 6.55], [12.666, 14.419, 2.394], [10.636, 9.237, 5.299], [14.149, 9.713, 5.93], [13.431, 13.304, 12.366], [4.12, 9.588, 12.609], [10.678, 4.456, 10.783], [14.432, 11.95, 9.119], [1.67, 6.031, 2.058], [2.219, 14.614, 9.161], [4.139, 1.961, 6.584]], "Te": [[8.973, 9.56, 1.818], [10.585, 7.258, 13.803], [11.037, 3.186, 14.776], [6.392, 9.482, 5.159], [14.556, 5.374, 13.075], [11.49, 13.218, 5.926], [10.313, 13.527, 10.16], [7.197, 3.571, 8.972], [0.062, 0.874, 6.252], [10.493, 8.628, 9.879], [8.243, 1.529, 12.589], [1.83, 11.475, 0.288], [7.398, 7.635, 6.981], [6.151, 12.483, 14.792], [13.755, 7.494, 8.561], [7.711, 0.033, 5.762], [5.731, 3.778, 13.008], [13.285, 8.68, 1.726], [14.296, 2.888, 2.296], [2.799, 3.774, 9.815], [4.599, 9.474, 8.832], [8.156, 0.788, 9.951], [2.99, 7.824, 5.775], [7.593, 1.082, 1.772], [4.937, 5.303, 8.601], [3.585, 5.482, 13.556], [4.608, 1.525, 14.179], [10.668, 5.385, 6.844], [0.079, 2.173, 10.096], [4.322, 5.624, 4.809], [4.729, 8.643, 1.57], [2.19, 10.48, 3.097], [6.071, 12.044, 2.771], [4.183, 13.88, 3.528], [14.274, 9.251, 12.243], [5.576, 13.317, 8.07], [7.054, 11.729, 11.609], [7.199, 7.143, 11.653], [12.593, 11.83, 2.695], [13.475, 2.89, 12.507], [10.599, 10.977, 13.599]]}}, "run_times": ["melt and quench on a learned NEP in LAMMPS, and an anneal on PET-MAD-S 1.6, 6 runs (97 to 103 atoms): 989 to 1,275 s each on 4 vCPUs (AMD EPYC).", "r²SCAN+rVV10 relaxation in VASP, 5 runs (97 to 103 atoms): 1,037 to 2,850 s each on 16 vCPUs (AMD EPYC).", "a step, with no result, 3 runs: 92 to 141 s each on 16 vCPUs (AMD EPYC).", "r²SCAN+rVV10 elastic constants in VASP, 5 runs (97 to 103 atoms): 1,057 to 2,984 s each on 16 vCPUs (AMD EPYC).", "HSE06 levels in VASP, 3 runs (97 to 103 atoms): 232 to 397 s each on 16 vCPUs (AMD EPYC).", "r²SCAN optical spectrum in VASP, 3 runs (97 to 103 atoms): 485 to 1,010 s each on 16 vCPUs (AMD EPYC, Intel Xeon)."]}